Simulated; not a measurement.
{"formula": "NiIr2", "space_group": "Cmcm", "property": "magnetic ground state among collinear orders", "method": {"name": "r²SCAN", "program": "dft", "known_error": "On metals of V to Ni other than oxides and halides in our tests, it told rightly whether a magnet has a net moment or is an antiferromagnet in 82 of 96, made strong magnets' net moments 14% too large on average, and gave moments to 13 of 22 that have no magnetic order. Its competing phases and elements may have used any of our builds. Put on one zero, their energies agreed within 0.13 meV per atom in nine of ten, but about one magnetic run in fifty ended in another state."}, "notes": ["The moments are spins alone, and a site's is that within a sphere whose radius is about 0.4 of its atom's shortest bond.", "The values with spin–orbit coupling rest on a further run, with no atom moved and the spins started along c. All the others leave it out.", "Plain r²SCAN's moments in the antiferromagnetic metals that we tested were about right where the measured ones are large, but 1 to 2 μB too high where those are about 2 μB or less. Plain r²SCAN also gives moments, small or large, to many metals that have no magnetic order."], "caution": "Some of these results are doubtful; see the notes after them.", "values": {"magnetic_order": "antiferromagnetic", "kind_of_order_is_decided_in_this_method": false, "net_moment_μB_per_formula_unit": 0.0, "site_moments_μB": {"Ni": [0.33, -0.33], "Ir": [0.11, -0.11]}, "with_spin_orbit": {"sizes_of_spin_moments_μB": {"Ni": 0.17}}, "without_it_on_the_same_k_points": {"sizes_of_spin_moments_μB": {"Ni": 0.38}}, "list_of_orders": [{"order": "the ground state's order (spins opposed in 4/5 of the Ni–Ni pairs at 4.56 Å)", "energy_meV_per_magnetic_atom": -1.9}, {"order": "no moments", "energy_meV_per_magnetic_atom": 0}]}, "structure": {"cell": {"a": 7.895, "b": 4.563, "c": 4.359}, "sites": [["Ni", "4c", 0, 0.1717, 0.25], ["Ir", "8g", 0.1635, 0.6745, 0.25]], "relaxed_in": "r²SCAN", "starting_structure": "a calculated one from the Alexandria database"}, "ground_state": {"method": "r²SCAN", "program": "dft", "energy_above_hull_meV_per_atom": 71}, "notes_on_the_results": {"notes": ["By their coarse meshes of k-points, the list's energies can be several meV off.", "Another structure of this formula, one from Alexandria in space group Immm, lies 64 meV per atom below the crystal.", "The magnetic order is undecided, since the lowest states are too close to rank with confidence. The values are for one of them. Spins are parallel out to 4.36 Å, and opposed in 4/5 of the Ni–Ni pairs at 4.56 Å and in all at 5.93 Å. The spins form alternating (100) layers, 3.9 Å apart. Only some starts reach its moments, and DFT often gives such a metal moments that the real one lacks, so this one's may not be real.", "This is the lowest state found from 11 collinear starts. The list's distances and energies, per Ni, are from rougher runs with fewer k-points, on the structure relaxed from parallel spins. With the two compared states relaxed and with the full k-points, this state lies 0.7 meV per Ni below the state without moments."]}}